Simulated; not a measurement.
{"material": "Y₅Ge₃ on InAs(110)", "family": "metallic compounds on III–V and II–VI semiconductors", "design": {"semiconductor": "InAs", "face": "(110)", "contact": "Y5Ge3"}, "name": "Y₅Ge₃ on InAs(110)", "semiconductor": "InAs", "semiconductor_face": "(110)", "contact": "Y5Ge3", "contact_structure": "Mn₅Si₃ type", "contact_space_group": "P6_3/mcm", "spin": "none, so any magnetic order is left out", "terminating_element": null, "segregated_element": null, "method": "Periodic cells of alternating semiconductor and contact, each with two interfaces and its own orientation of the contact, which takes the strain. The learned potential PET-MAD chose each cell's endings and arrangement. Our DFT code then relaxed all but the semiconductor's middle in r²SCAN (PAW, 480 eV). A barrier joins r²SCAN's Fermi level to the bulk's HSE06 band edges through the electrostatic potential in that middle, with spin–orbit coupling in the valence edge. It and the interface energy are means of the cell's two interfaces. The interface energy is against the bulk semiconductor and the strained contact, whose strain energy is the learned potential's, at the chemical potentials given, which are in the middle of any range that is left free, and against the pure element for any added atoms. That with no reservoir has each cell at the potentials that favour it least, of those that the two crystals allow. A relaxation has settled once its forces are under 0.12 eV/Å and the next step promises under 0.03 eV, or once they are under 0.35 eV/Å and two steps have gained under 0.03 eV.", "check_against_measurements": {"summary": "This method failed its comparison with measurements on such contacts. Against 47 published barriers of cleanly laid contacts on III–V crystals, nearly all pure metals and two on an antimony-covered face, it was 0.30 eV off (root mean square), and 0.19 eV too low on average. The difference between two contacts on one crystal was 0.22 eV off, which is worse than the 0.17 eV of predicting none, though the difference between two semiconductors under one metal did beat that. These compounds, the ordered alloys and interface energies are unchecked. So these values are this method's, and aren't known to be a real contact's.", "properties": {}}, "notes": ["arsenic's chemical potential is against its layers as r²SCAN relaxed them, which lie much further apart than in grey arsenic", "every interface is clean and at 0 K; the search lets the outer 3 to 4 Å of each crystal mix, which for a reactive metal can take up most or all of the contact, as that may be only 11 Å thick", "the search is short and can miss the lowest arrangement, and the barriers have no image lowering or band bending", "the k-mesh is shifted to leave out the zone's centre, so states at a band's very edge aren't sampled; a negative barrier means that the Fermi level lies in the band, and its size is rough", "VASP supplied the band edges' small steps from the k-mesh to the true extrema, and the spin–orbit shift"], "caution": "Some of these results are doubtful; see the notes after them.", "electron_barrier_eV": -0.34, "hole_barrier_eV": 0.58, "hse06_band_gap_eV": 0.25, "interface_energy_J_per_m2": -1.1, "interface_energy_with_no_reservoir_J_per_m2": -0.15, "values_are": "means over the cells", "cells_without_a_result": 0, "barrier_standard_error_eV": 0.15, "barrier_standard_error_is": "from the difference between a cell's two interfaces", "chemical_potentials_against_the_elements_eV": {"In": -0.39, "As": -0.39, "Y": -0.76, "Ge": -1.27}, "cells": [{"contact_face": "(10-10)", "contact_strains_percent": [1.7, -5.2], "area_angstrom2": 52.8, "formula": "As30Ge8In27Y20", "electron_barrier_eV": -0.34, "hole_barrier_eV": 0.58, "interface_energy_J_per_m2": -1.1, "rough_electron_barriers_at_the_semiconductors_upper_and_lower_faces_from_the_field_in_its_middle_eV": [-0.48, -0.19], "k_mesh": [4, 4, 1], "largest_force_eV_per_angstrom": 0.091, "relaxation_settled": true, "thickest_mixed_layer_angstrom": 2.7, "contact_atoms": 28, "contact_atoms_over_3.6_angstrom_from_the_semiconductors": 13, "structure_from_the_learned_potential": {"lattice_angstrom": [[0.0, 6.108, 0.0], [-8.638, 0.0, 0.0], [-0.055, -2.13, 43.554]], "species": ["Ge", "Ge", "Y", "Y", "As", "As", "As", "Y", "Y", "Y", "As", "In", "As", "In", "In", "As", "As", "In", "In", "In", "In", "As", "As", "In", "As", "In", "As", "In", "As", "In", "As", "In", "As", "In", "As", "In", "As", "In", "As", "In", "As", "In", "As", "In", "As", "In", "As", "In", "In", "As", "As", "As", "As", "In", "In", "In", "In", "As", "As", "Y", "In", "Y", "In", "As", "As", "As", "Y", "Y", "Y", "Y", "Y", "Ge", "Ge", "Y", "Y", "Y", "Y", "Ge", "Ge", "Ge", "Ge", "Y", "Y", "Y", "Y"], "cartesian_positions_angstrom": [[-4.82, 5.649, -16.96], [-3.01, 2.762, -16.94], [-5.913, 2.631, -16.718], [-1.9, 5.692, -16.702], [-8.223, 4.218, -16.334], [-8.24, 1.093, -16.32], [-3.744, 0.012, -14.649], [-6.559, 5.747, -14.488], [-0.253, 2.617, -14.07], [-3.584, 3.14, -14.011], [-6.213, 2.969, -13.747], [-0.538, 5.497, -12.373], [-2.148, 1.635, -11.981], [-4.352, 0.063, -11.795], [-6.907, 1.256, -11.729], [-0.017, 4.694, -9.798], [-4.26, 4.476, -9.757], [-6.543, 3.086, -9.68], [-2.049, 3.011, -9.658], [-4.335, 6.07, -7.592], [0.007, 6.118, -7.558], [-6.471, 1.533, -7.538], [-2.168, 1.488, -7.535], [-2.16, 3.054, -5.399], [-4.319, 4.581, -5.399], [-6.478, 3.054, -5.399], [0.0, 4.581, -5.399], [0.0, 0.0, -3.239], [-2.16, 1.527, -3.239], [-4.319, 0.0, -3.239], [-6.478, 1.527, -3.239], [-6.478, 3.054, -1.08], [0.0, 4.581, -1.08], [-2.16, 3.054, -1.08], [-4.319, 4.581, -1.08], [-4.319, 0.0, 1.08], [-6.478, 1.527, 1.08], [0.0, 0.0, 1.08], [-2.16, 1.527, 1.08], [-2.16, 3.054, 3.239], [-4.319, 4.581, 3.239], [-6.478, 3.054, 3.239], [0.0, 4.581, 3.239], [0.0, 0.0, 5.399], [-2.16, 1.527, 5.399], [-4.319, 0.0, 5.399], [-6.478, 1.527, 5.399], [-2.179, 3.076, 7.518], [-6.474, 3.072, 7.526], [-0.003, 4.578, 7.561], [-4.329, 4.598, 7.594], [-6.457, 1.501, 9.689], [-2.179, 1.519, 9.679], [-0.01, 6.104, 9.704], [-4.296, 6.059, 9.789], [-6.461, 2.949, 11.839], [-2.246, 2.844, 11.938], [-0.085, 4.695, 11.951], [-4.354, 4.672, 12.106], [-2.284, 5.851, 13.794], [-0.131, 1.96, 13.786], [-6.928, 4.984, 14.277], [-5.626, 1.713, 14.452], [-0.742, 4.131, 15.39], [-5.577, 3.602, 16.506], [-2.312, 0.728, 16.589], [-8.254, 2.046, 16.859], [-2.749, 3.669, 17.336], [-5.02, 0.547, 17.388], [-6.155, 3.65, 19.304], [-1.738, 0.527, 19.317], [-7.242, 0.6, 19.344], [-0.616, 3.532, 19.4], [-4.991, 0.544, 21.106], [-2.893, 3.604, 21.104], [-8.266, 5.126, 21.822], [-8.254, 2.071, 21.869], [-2.269, 0.538, 22.171], [-5.609, 3.623, 22.162], [-6.577, 0.531, 23.877], [-1.306, 3.609, 23.869], [-3.936, 2.076, 24.182], [-3.916, 5.134, 24.268], [-0.684, 0.533, 25.018], [-7.206, 3.587, 25.01]]}, "structure_relaxed_in_r2scan": {"lattice_angstrom": [[0.0, 6.108, 0.0], [-8.638, 0.0, 0.0], [-0.025, -2.143, 43.533]], "species": ["Ge", "Ge", "Y", "Y", "As", "As", "As", "Y", "Y", "Y", "As", "In", "As", "In", "In", "As", "As", "In", "In", "In", "In", "As", "As", "In", "As", "In", "As", "In", "As", "In", "As", "In", "As", "In", "As", "In", "As", "In", "As", "In", "As", "In", "As", "In", "As", "In", "As", "In", "In", "As", "As", "As", "As", "In", "In", "In", "In", "As", "As", "Y", "In", "Y", "In", "As", "As", "As", "Y", "Y", "Y", "Y", "Y", "Ge", "Ge", "Y", "Y", "Y", "Y", "Ge", "Ge", "Ge", "Ge", "Y", "Y", "Y", "Y"], "cartesian_positions_angstrom": [[-4.815, 5.727, -16.982], [-3.037, 2.732, -16.986], [-5.954, 2.687, -16.758], [-1.901, 5.736, -16.733], [-8.254, 4.248, -16.332], [-8.255, 1.116, -16.288], [-3.742, -0.144, -14.628], [-6.554, 5.762, -14.48], [-0.206, 2.664, -14.023], [-3.566, 2.95, -14.069], [-6.187, 2.99, -13.739], [-0.59, 5.503, -12.409], [-2.135, 1.609, -11.946], [-4.387, 0.135, -11.728], [-6.959, 1.207, -11.714], [0.013, 4.72, -9.799], [-4.251, 4.478, -9.744], [-6.54, 3.074, -9.712], [-2.016, 3.034, -9.661], [-4.331, 6.076, -7.6], [0.008, 6.126, -7.562], [-6.466, 1.539, -7.537], [-2.168, 1.498, -7.53], [-2.16, 3.054, -5.399], [-4.319, 4.581, -5.399], [-6.478, 3.054, -5.399], [0.0, 4.581, -5.399], [0.0, 0.0, -3.239], [-2.16, 1.527, -3.239], [-4.319, 0.0, -3.239], [-6.478, 1.527, -3.239], [-6.478, 3.054, -1.08], [0.0, 4.581, -1.08], [-2.16, 3.054, -1.08], [-4.319, 4.581, -1.08], [-4.319, 0.0, 1.08], [-6.478, 1.527, 1.08], [0.0, 0.0, 1.08], [-2.16, 1.527, 1.08], [-2.16, 3.054, 3.239], [-4.319, 4.581, 3.239], [-6.478, 3.054, 3.239], [0.0, 4.581, 3.239], [0.0, 0.0, 5.399], [-2.16, 1.527, 5.399], [-4.319, 0.0, 5.399], [-6.478, 1.527, 5.399], [-2.176, 3.058, 7.547], [-6.478, 3.057, 7.558], [-0.004, 4.573, 7.552], [-4.33, 4.588, 7.581], [-6.475, 1.489, 9.712], [-2.175, 1.513, 9.674], [-0.022, 6.061, 9.737], [-4.297, 6.055, 9.795], [-6.423, 2.928, 11.892], [-2.314, 2.776, 12.01], [-0.119, 4.616, 11.955], [-4.346, 4.686, 12.091], [-2.392, 5.912, 13.876], [-0.136, 1.907, 13.813], [-7.022, 5.079, 14.282], [-5.531, 1.729, 14.474], [-0.795, 4.106, 15.359], [-5.61, 3.66, 16.472], [-2.287, 0.728, 16.596], [-8.236, 2.102, 16.88], [-2.779, 3.66, 17.358], [-4.999, 0.563, 17.414], [-6.095, 3.65, 19.299], [-1.744, 0.544, 19.312], [-7.263, 0.608, 19.363], [-0.548, 3.552, 19.396], [-4.998, 0.561, 21.096], [-2.865, 3.609, 21.085], [-8.256, 5.136, 21.757], [-8.252, 2.087, 21.849], [-2.222, 0.534, 22.214], [-5.634, 3.633, 22.22], [-6.559, 0.545, 23.84], [-1.292, 3.617, 23.832], [-3.917, 2.079, 24.135], [-3.904, 5.143, 24.231], [-0.653, 0.536, 24.994], [-7.207, 3.602, 24.99]]}}], "notes_on_the_results": {"notes": ["in cell 1 the two interfaces together are rich in the semiconductor's anions, as the search could choose among a face's endings and add atoms; a real contact with fewer to draw on could have another barrier", "at electron barriers under 0.11 eV the Fermi level is inside r²SCAN's own conduction band, whose electrons may hold the barrier up", "in its cell the two crystals have mixed, so the interface isn't abrupt: the barrier there is that of the mixed layer found, and not of the contact's own crystal and face, and the interface energy includes the heat of that reaction, as far as this thin cell and short search let it go", "the search could add or remove atoms at the chemical potentials given, as if from a reservoir, and the interface energy includes what that gained; had the two crystals been their only source, with pure elements left over, the same cells would give −0.15 J/m², or less if those elements reacted in turn"]}, "run_times": ["structure search with the learned potential PET-MAD (85 atoms): 377 s on 16 vCPUs (Intel Xeon).", "r²SCAN relaxation in our DFT code (85 atoms): 78 s on 16 vCPUs (AMD EPYC).", "r²SCAN single point in our DFT code (85 atoms): 354 s on 16 vCPUs (AMD EPYC)."]}